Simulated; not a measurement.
{"formula": "YAl3O6", "space_group": "C2/c", "property": "spin–orbit splittings at the band edges", "method": {"name": "r²SCAN with spin–orbit coupling", "program": "dft", "known_error": "In our tests on 11 semiconductors with no atom heavier than tellurium, r²SCAN's split-off energies were typically 5% under the measured ones (in Carrier and Wei, arXiv:cond-mat/0403409), while its gaps are usually too narrow, and its spin splittings have had only one test against measurement (Sakano et al., arXiv:1205.3005)."}, "notes": ["The bands, and so the gap, were made self-consistent with spin–orbit coupling, with no atom moved.", "The crystal has an inversion, which with time reversal keeps every level twofold, so no band's spins are split.", "Coordinates of k are in the reciprocal axes of the conventional cell.", "The remaining notes are on the crystal's structure and ground state.", "The gap in r²SCAN is typically 20 to 30% too narrow, by our tests."], "caution": "The crystal's structure or ground state is in some doubt; see the notes after the results.", "values": {"r²SCAN_gap_without_the_coupling_eV": 5.25, "r²SCAN_gap_with_the_coupling_eV": 5.25, "valence_top_at": "zone-boundary point k = (1, 0, 0)", "conduction_bottom_at": "Γ", "valence_spin_splitting_meV": 0, "valence_spin_splitting_coefficient_α_eV_Å": 0, "conduction_spin_splitting_meV": 0, "conduction_spin_splitting_coefficient_α_eV_Å": 0}, "structure": {"cell": {"a": 9.83, "b": 8.524, "c": 5.253, "beta": 104.29}, "sites": [["Y", "4e", 0, 0.1819, 0.25], ["Al", "4e", 0, 0.5869, 0.25], ["Al", "8f", 0.2141, 0.1011, 0.7844], ["O", "8f", 0.1015, 0.4113, 0.1199], ["O", "8f", 0.1255, 0.2711, 0.6566], ["O", "8f", 0.1399, -0.0329, 0.5326]], "relaxed_in": "r²SCAN", "starting_structure": "a calculated one from the Alexandria database"}, "ground_state": {"method": "r²SCAN", "program": "dft", "energy_above_hull_meV_per_atom": 42, "magnetic_order": "none"}, "notes_on_the_results": {"notes": ["Without the coupling, neither edge is a threefold level that lies clear of the other bands, so no split-off energy is given.", "The remaining notes are on the crystal's structure and ground state.", "The crystal's relaxation moved far from the starting structure."]}, "run_times": {"this_property": ["r²SCAN+SOC single point with band energies (20 atoms, 48 k-points, with a search for the band edges over many further k-points): 10 s on 16 vCPUs (AMD EPYC)."]}}